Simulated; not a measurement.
{"formula": "Mg3MoN4", "space_group": "Pmn2_1", "property": "point defect", "of": {"defect": "interstitial H"}, "method": {"name": "r²SCAN supercell at one k-point, searched from several starting structures in PBEsol, corrected for its size, and set against HSE06's band edges", "program": "VASP 6.6.1, with our DFT code for the band edges and the permittivity, and pydefect 0.10.1 for the correction", "known_error": "Hydrogen's levels were 0.07 eV from measured ones on average in eight semiconductors, though in wide gaps it came out deep where a shallow state is also seen; formation energies were 0.5 eV off for Schottky and Frenkel pairs, nearly all in halides, and a like calculation of neutral oxygen vacancies was 0.8 eV off."}, "notes": ["Charges from +1 to −1 were calculated, in a supercell of 64 atoms whose images lie 10.3 Å apart. There, at one mean-value k-point, away from Γ, VASP relaxed eleven defect structures with PBEsol, and then, with r²SCAN, the best at each charge that the defect held. A relaxation stops, often at its first step in the second functional, once it is predicted to gain under 4 meV more in the first or 8 meV in the second, and that gain is counted. One that runs out of steps may have up to 50 meV left. The size correction (after Kumagai and Oba) uses a static permittivity of 8.6 to 10.8 by axis.", "Only its likeliest places were calculated, so a lower one may have been missed. Only the nearest neighbours are listed, so longer bonds may be left out. HSE06 often makes so wide a gap too narrow, by a few tenths of an eV or, in the widest, by over 2 eV, so levels may lie further from one edge or both than is given, and one just inside the true gap may be missed. The edges' error also passes into the formation energies of charged states, and of those with a shallow or localised carrier.", "The remaining notes are on the crystal's structure and ground state.", "The gap in r²SCAN is typically 20 to 30% too narrow, by our tests."], "caution": "The crystal's structure or ground state is in some doubt; see the notes after the results.", "structure": {"cell": {"a": 6.726, "b": 5.816, "c": 5.229}, "sites": [["Mg", "2a", 0, 0.1612, 0], ["Mg", "4b", 0.2476, 0.3309, 0.4993], ["Mo", "2a", 0, 0.8293, 0.4906], ["N", "2a", 0, 0.1351, 0.5969], ["N", "2a", 0, 0.8266, 0.1381], ["N", "4b", 0.2305, 0.6774, 0.5976]], "relaxed_in": "r²SCAN", "starting_structure": "a calculated one from the Materials Project"}, "values": {"host_band_gap_eV": 4.25, "stable_charges": [1, -1], "transition_levels": [{"charges": "+1/-1", "above_valence_band_eV": 2.95, "below_conduction_band_eV": 1.3}], "formation_energy_with_fermi_level_at_valence_band_top_eV": {"+1": -0.84, "0": 2.38, "-1": 5.07}, "formation_energy_with_fermi_level_in_mid_gap_eV": 1.29, "growth_for_these_energies": {"favours_the_defect": "most", "chemical_potentials_from_elements_at_0_K_eV": {"H": -0.71}, "in_equilibrium_with": ["H₂ gas at 1000 K and 1 bar"]}, "capture_of_a_carrier": {"charge_before": -1, "captures": "hole", "zero_phonon_line_eV": 2.69, "relaxation_energy_eV": 1.32, "mean_phonon_energy_meV": null, "huang_rhys_factor": null, "classical_barrier_to_nonradiative_capture_eV": null, "emission_peak_if_radiative_eV": 1.37, "emission_width_at_300_K_eV": 0.67}}, "ground_state": {"method": "r²SCAN", "program": "our DFT code", "energy_above_hull_meV_per_atom": 0, "magnetic_order": "none"}, "notes_on_the_results": {"notes": ["Aligned by the mean electrostatic potential, HSE06's valence-band top lies 0.54 eV below r²SCAN's, and its conduction-band bottom 0.25 eV above r²SCAN's, whose gap is 3.46 eV with the supercell's settings. Unless it is said below, a deep level stays put while those edges move, so its depth changes by that edge's shift.", "The level (+1/−1) takes more than one electron at once (negative U), and there the charge 0 lies 0.26 eV higher.", "At a charge of +1, it has 1 N at 1.04 Å. At a charge of −1, it has 2 Mg at 1.92 Å and 1 Mo at 2.12 Å.", "At a charge of −1 the defect can capture a hole from the valence-band top, which frees 2.69 eV. The atoms then rearrange, by 4.6 amu^½ Å in mass-weighted distance, and give 1.32 eV to phonons, so the emission peaks at 1.37 eV. Of that relaxation, 0.19 eV is the correction for the cell's size, mostly for the ions' polarisation beyond it. The motion and its forces are only those within the cell. An atom moves by 1.5 Å or more, so that distance is too long if a like site lies nearer. By the forces that set off that motion, the phonons' mean energy is 40 meV, and so the Huang–Rhys factor is 33. That makes the band 0.54 eV wide at half its height in the cold, and 0.67 eV at 300 K. The two states' parabolas cross 0.35 eV up, which is the classical barrier to capture without light. Any error in HSE06's gap passes into these energies. This capture is at the level (0/−1), 2.69 eV above the valence-band top and 1.56 eV below the conduction-band bottom. That isn't among the levels above, since the state at a charge of 0 misses being stable by 0.26 eV where it comes nearest. In that state, with one unpaired electron and 77% of the atoms' spin on one Mo, it has 1 N at 1.05 Å. One pair of parabolas doesn't describe so long a move, so the phonons' energy, the Huang–Rhys factor and the barrier can't be trusted. In our tests in GaN, this method's emission peaks were 0.15 to 0.9 eV too low.", "H₂ is taken as no richer than at 1000 K and 1 bar, and all else is at 0 K. With the Fermi level less than 0.84 eV above the valence-band top its energy is below zero, so it would form until it had pushed the Fermi level back.", "The remaining notes are on the crystal's structure and ground state.", "Learned potentials relaxed some other structures of this formula and put them higher, and DFT didn't calculate them, so one may still be lower."]}, "run_times": {"this_property": ["Our DFT code, r²SCAN single point (16 atoms, 48 k-points): 7 s on 4 vCPUs (AMD EPYC 9R45).", "Our DFT code, HSE06 single point with band energies (16 atoms, 36 k-points, bands at 6 k-points): 66 s on 16 vCPUs (AMD EPYC).", "Our DFT code, r²SCAN single point with band energies (16 atoms, 108 k-points, bands at 4 k-points): 15 s on 4 vCPUs (AMD EPYC).", "Our DFT code, r²SCAN DFPT Γ-point phonons, permittivity and Born charges with their ground state (16 atoms, 48 k-points, further k-points of its own for the field's response): 91 s on 4 vCPUs (Intel Xeon 6975P-C).", "pydefect, finite-size charge corrections, 12 runs: 2 s each on 4 vCPUs (AMD EPYC), summing to 24 s.", "Its runs, timed or not, include those on the perfect crystal, and any on an element, but not those behind its hull of competing phases."]}}